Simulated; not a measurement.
{"formula": "MnIn2F5", "space_group": "Pbcn", "property": "Bader charges", "method": {"name": "r²SCAN+U (U = 1.7 eV on Mn), with Bader's analysis of the density", "program": "our DFT code", "known_error": "In our tests on over 100 crystals, our DFT code's and VASP's mean charges of an element differed by 0.01 e in the median, and by about 0.3 e at most, in perchlorates, where our DFT code's match a calculation with all the electrons."}, "notes": ["A Bader charge is not an oxidation state: in a salt it's usually smaller, and in an alloy it also counts how the atoms share the space.", "Our own script averages the atoms' charges, and gives any maximum of the density on a bond between two like atoms of a non-metal or metalloid to those atoms.", "Electrons between the atoms, as in an electride, count as an atom's unless the density has a maximum there.", "The remaining notes are on the crystal's structure and ground state.", "r²SCAN+U can choose the wrong magnetic order, or give one to a crystal that really has none."], "caution": "The crystal's structure or ground state is in some doubt; see the notes after the results.", "structure": {"cell": {"a": 8.068, "b": 11.446, "c": 5.906}, "sites": [["Mn", "4c", 0, 0.0625, 0.25], ["In", "8d", 0.112, 0.3478, 0.5504], ["F", "4c", 0, 0.4327, 0.25], ["F", "8d", 0.1448, 0.0576, 0.9462], ["F", "8d", 0.1687, 0.1983, 0.3249]], "relaxed_in": "r²SCAN+U (U = 1.7 eV on Mn)", "starting_structure": "a calculated one from the Alexandria database"}, "values": {"mean_charges_e": {"Mn": 1.64, "In": 1.24, "F": -0.83}, "mean_basin_volumes_Å3": {"Mn": 10.3, "In": 22.2, "F": 16.3}}, "ground_state": {"method": "r²SCAN+U", "program": "our DFT code", "energy_above_hull_meV_per_atom": 130, "magnetic_order": "antiferromagnetic", "kind_of_order_is_decided_in_this_method": false}, "notes_on_the_results": {"notes": ["The remaining notes are on the crystal's structure and ground state.", "The magnetic order is undecided, since the lowest states are too close to rank with confidence.", "The ground state's Fermi level lies about 0.4 eV above a gap of about 2.0 eV, with 8 electrons between them for every 64 atoms, and about 1.0 eV below a gap of about 0.4 eV, with 8 holes between them for every 64 atoms.", "The crystal comes out as a metal with its U, which suits insulators: a U favours moments, and an order of charges or orbitals that would open a gap can be missed."]}, "run_times": {"this_property": ["Our DFT code, r²SCAN+U single point with Bader charges (64 atoms, 108 k-points, spin-polarised): 15 min on 32 vCPUs (Intel Xeon)."]}}